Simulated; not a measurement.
{"formula": "K2CuAs", "space_group": "Cmcm", "property": "large polarons", "method": {"name": "r²SCAN+rVV10, by Fröhlich's model and Feynman's solution of it, from the band masses, the Born charges and the vibrations at Γ, with the response to a field in r²SCAN", "program": "dft", "known_error": "In our tests on six simple semiconductors and halides, the electrons' coupling lay within 20% of the value that follows from measurements in five (listed by Devreese, arXiv:cond-mat/0004497) and was half of it in CuCl (whose measured phonon we took from memory), and holes, edges of d or f bands and compounds of Pb, Bi or Po weren't tested."}, "notes": ["Spin–orbit coupling is left out. Where an edge is made of the levels of As, other than s levels, it can change that carrier's mass severalfold, and the other values change with the mass.", "Masses are in electron masses, at the polar phonons' energy from each band edge, and α is the Fröhlich coupling. The model leaves out short-range forces, which can trap a carrier whatever its α.", "Here k is in the reciprocal vectors of the cell that is given.", "The remaining notes are on the crystal's structure and ground state.", "The gap in r²SCAN+rVV10 is typically 20 to 30% too narrow, by our tests."], "caution": "Some of these results are doubtful; see the notes after them.", "values": {"electron_frohlich_coupling": 1.34, "electron_polaron_binding_meV": 24, "electron_polaron_mass_m_e": 0.52, "hole_frohlich_coupling": 2.72, "hole_polaron_binding_meV": 50, "hole_polaron_mass_m_e": 3.4, "mean_longitudinal_polar_phonon_meV": 18}, "structure": {"cell": {"a": 9.944, "b": 7.527, "c": 5.786}, "sites": [["K", "8g", 0.169, 0.3544, 0.25], ["Cu", "4a", 0, 0, 0], ["As", "4c", 0, 0.7589, 0.25]], "relaxed_in": "r²SCAN+rVV10", "starting_structure": "a calculated one from the Materials Project"}, "ground_state": {"method": "r²SCAN+rVV10", "program": "dft", "energy_above_hull_meV_per_atom": 0, "magnetic_order": "none"}, "notes_on_the_results": {"notes": ["ε∞ is 5.98 and ε₀ is 10.1, and 1/ε∞ − 1/ε₀, as a mean over directions, is 0.0688. The longitudinal polar modes that screen most lie between 14 and 32 meV.", "Electrons, at Γ: the conductivity mass is 0.40, and α uses ⟨√m⟩² = 0.45. Summed over the polar modes, α is 1.34, and with a mean phonon of 18 meV the length √(ħ/2mω) is 21.9 Å. The polaron is bound by 24.2 meV, and its mass is 0.52. By direction and band, the masses run from about 0.21 to 0.79 or more, so one mass stands for them only roughly.", "Holes, at the zone-boundary point k = (1, 0, 0): the conductivity mass is 2.0, and α uses ⟨√m⟩² = 2.0. Summed over the polar modes, α is 2.72, and with a mean phonon of 18 meV the length √(ħ/2mω) is 10.4 Å. The polaron is bound by 50.0 meV, and its mass is 3.4. Another valley at Γ, 0.09 eV further from the gap, is left out.", "With so narrow a calculated gap, ε∞ and a light band's mass can be far off, and the polarons' values with them."]}, "run_times": {"this_property": ["r²SCAN+rVV10 finite-difference Γ-point phonons with their ground state (8 atoms, 96 k-points): 36 s on 16 vCPUs (AMD EPYC).", "r²SCAN DFPT permittivity and Born charges with their ground state (8 atoms, 96 k-points, further k-points of its own for the field's response): 41 s on 16 vCPUs (AMD EPYC).", "r²SCAN+rVV10 single point with band energies, 5 runs (8 atoms, 48 k-points): from 8 s (bands at 4 k-points) to 15 s (bands at 49 k-points) on 4 vCPUs (AMD EPYC), summing to 59 s.", "Together these used 24 vCPU-minutes."]}}